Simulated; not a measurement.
{"material": "amorphous Mo₇₉W₂₁", "nominal_atomic_percent": {"Mo": 79.0, "W": 21.0}, "how_its_cells_were_made": "The learned potential PET-MAD-S 1.6 cooled 6 melts of about 100 atoms (starting temperature 2300 to 2700 K) at 19 to 64 K/ps, with its pressure corrected to DFT's, to 45% of their starting temperature, and then to 300 K in a few ps. VASP, in r²SCAN at one k-point, without spin, then relaxed each glass's atoms and volume at 0 K. So fast a quench leaves more disorder than a real glass has, and the composition may really crystallise or unmix.", "cell": "Number 2 of 5. One cell's values scatter about the glass's.", "atoms_in_the_cell": {"Mo": 79, "W": 21}, "structure": {"method": "A learned potential's quench, relaxed in r²SCAN by VASP.", "cubic_cell_side_angstrom": 11.727, "positions_angstrom": {"Mo": [[10.82, 7.08, 10.39], [7.21, 11.23, 11.36], [3.64, 1.44, 1.56], [3.42, 8.47, 11.67], [3.76, 5.88, 3.63], [1.25, 0.76, 2.69], [5.83, 4.02, 6.38], [2.26, 6.09, 10.26], [10.23, 5.87, 1.2], [6.71, 8.41, 0.44], [8.96, 11.02, 1.62], [10.44, 9.57, 8.65], [9.49, 8.43, 1.2], [7.89, 6.97, 2.53], [3.63, 3.66, 11.31], [6.49, 8.05, 4.75], [7.61, 1.62, 6.94], [5.65, 9.43, 10.0], [0.72, 4.7, 11.62], [7.87, 0.35, 4.2], [3.23, 10.18, 9.15], [6.73, 7.15, 9.35], [11.69, 5.0, 8.91], [4.61, 5.07, 8.85], [4.54, 3.07, 3.85], [3.52, 10.96, 6.26], [4.13, 8.89, 4.52], [1.3, 8.59, 9.67], [2.49, 1.04, 7.76], [7.12, 2.89, 4.15], [6.6, 1.32, 1.99], [9.45, 11.17, 6.25], [0.66, 3.07, 6.97], [2.96, 5.85, 1.12], [1.48, 1.95, 0.09], [7.42, 4.37, 8.66], [11.13, 2.38, 10.19], [11.09, 5.13, 5.89], [2.22, 3.5, 2.29], [3.89, 7.52, 8.88], [0.73, 11.59, 9.96], [0.48, 0.6, 5.74], [9.59, 11.65, 10.4], [8.37, 4.44, 6.14], [3.41, 3.5, 6.87], [10.66, 11.64, 3.77], [6.56, 5.45, 4.13], [11.02, 9.73, 11.41], [8.15, 6.3, 11.33], [7.82, 10.89, 8.44], [4.8, 10.88, 0.42], [9.58, 4.29, 10.69], [9.3, 6.32, 8.34], [1.43, 7.19, 4.95], [8.65, 1.98, 0.22], [5.41, 9.01, 7.3], [6.5, 10.62, 5.72], [10.81, 7.42, 3.39], [3.34, 10.41, 2.45], [1.67, 10.25, 4.48], [5.73, 1.69, 11.32], [5.38, 11.72, 8.41], [5.0, 0.18, 3.77], [9.0, 6.94, 5.33], [9.61, 4.74, 3.7], [10.66, 0.75, 8.05], [7.91, 1.86, 9.52], [6.54, 4.17, 11.06], [2.13, 3.25, 9.34], [5.02, 6.4, 11.32], [0.06, 2.86, 4.1], [5.05, 7.55, 2.2], [2.42, 8.54, 6.86], [2.09, 4.5, 4.98], [0.69, 5.45, 2.88], [9.77, 2.22, 5.51], [1.9, 10.64, 0.32], [11.12, 0.53, 0.83], [9.37, 1.94, 2.78]], "W": [[8.82, 9.46, 3.97], [6.66, 6.47, 6.87], [0.66, 7.54, 0.6], [8.08, 4.21, 1.69], [2.22, 8.03, 2.57], [0.82, 10.43, 7.48], [5.09, 2.57, 8.84], [11.02, 3.26, 1.39], [5.1, 1.44, 6.16], [0.08, 9.74, 2.44], [1.95, 5.76, 7.54], [9.85, 3.35, 8.0], [4.09, 6.52, 6.15], [11.11, 9.27, 5.46], [3.35, 0.86, 10.37], [5.31, 4.16, 1.65], [6.53, 10.02, 2.58], [11.45, 7.46, 7.36], [2.59, 1.69, 4.79], [8.55, 8.86, 10.2], [8.35, 8.74, 6.99]]}}, "density": {"method": "The volume that VASP's r²SCAN gave after the learned potential's quench.", "known_error": "Against 31 measured amorphous metals it was 3% high on average, and its root-mean-square error in a change was 9%.", "g_per_cm3": 11.8}, "resistivity": {"method": "Calculated by the Kubo–Greenwood formula, in r²SCAN without spin, by our plane-wave PAW DFT code, at 500 eV on a shifted 3×3×3 mesh. The formula's delta function is broadened to a half-width of 0.1 eV at 1/e of its height. The conductivity is averaged over the axes. The structure is VASP's relaxed one, with no thermal motion, so the temperature enters only by the Fermi function. Spin–orbit coupling, localisation beyond the cell, and a real sample's impurities, voids and surfaces are left out.", "known_error": "It narrowly missed our bar on 93 measured amorphous metals with under 40% of Mn, Fe and Co. It was about 10% low on average, and the root-mean-square error of the logarithm was 26% (32% among films), against 53% for one constant. By a split made afterwards, the 71 that are based on transition metals give 21% against 28%, with 83% of clearly different pairs in the right order, where our bar is 85%. All ten that measure over 300 µΩ cm came out at 0.4 to 0.7 of that. Only one of the 93 held nitrogen, and none was a boride or phosphide of an early transition metal.", "cautions": ["Some of these results are doubtful; see the notes after them."], "at_300_k_microohm_cm": 102.0, "at_other_broadenings_microohm_cm": {"0.05 eV": 108.0, "0.2 eV": 99.6, "0.4 eV": 98.9}, "notes_on_the_results": {"cautions": ["In this cell, Bragg reflections are stronger than in most of our glasses, and such partial order can lower the resistivity.", "Among the checked alloys that were calculated at 100 to 200 µΩ cm, one constant did as well as this method (22%), so a small difference from another such alloy may not be real."]}}, "density_of_states": {"method": "Our sums over the same levels, in r²SCAN without spin, by our plane-wave PAW DFT code, each broadened by exp(−x²/s²) with s = 0.15 eV, and counting both spins.", "known_error": "It wasn't checked against measurements. A measured Sommerfeld coefficient is larger than the bare one, by the electrons' coupling to vibrations and spins.", "at_the_fermi_level_per_ev_and_atom": 0.8}, "run_times": ["r²SCAN ground state and Kubo–Greenwood sums in our DFT code (100 atoms): 318 s on 16 vCPUs (AMD EPYC)."]}